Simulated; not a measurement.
{"formula": "ScNpO4", "space_group": "Cmmm", "property": "relaxed structure and formation energy", "method": {"name": "r²SCAN", "program": "dft", "known_error": "On compounds of Pa to Cm in our tests, with or without rVV10, it missed over 50 measured formation enthalpies by 0.07 to 0.08 eV per atom and 147 volumes by 2.2% on average."}, "notes": ["A learned potential took the relaxation's first steps, and DFT finished it. No distortion of lower symmetry was looked for, except any that an order of spins or orbitals brings, so the crystal may be unstable against one.", "The values with spin–orbit coupling rest on a further run, with no atom moved and the spins started along c. All the others leave it out. With Pa to Cm we haven't tested the coupling's effect on the formation energy against measurement, and it can differ much between functionals and between programs.", "The hull is built from a list of measured and predicted phases of these elements, in the same method. Most of those were relaxed by a learned potential and then loosely by DFT, which in a few left the potential's cell as it was.", "In our tests the cohesive energies of 22 transition metals missed by 0.4 eV per atom on average, and a compound carries its elements' errors in proportion.", "In our tests the cohesive energies of Th to Cm missed by up to 1 eV per atom.", "A label such as O1 counts that element's sites, in the structure's order.", "The formation energy is relative to hcp Sc (ferromagnetic in r²SCAN, unlike the real metal; the moments lower that metal by about 40 meV per Sc atom), α-Np and O₂ molecules.", "A partly filled 5f shell has several states in r²SCAN, and a calculation can end in one that is up to 0.1 eV per atom above the lowest, with another gap and another ranking of the magnetic orders.", "The moments on neptunium are the spins alone, without the orbital moment, which opposes the spin and is usually as large or larger. The real moments on neptunium, and their order, may be quite different, or they may vanish.", "Neptunium has no stable isotope, so this crystal is radioactive.", "Its gap is called direct or indirect in the zone of the magnetic cell, which is twice as large as the crystal's primitive cell and folds its bands. r²SCAN puts the filled 5f levels of neptunium too high and the empty ones too low, so the real gap may be much wider than r²SCAN's, as it was by 1.5 to 2 eV in our tests of three dioxides.", "With spin–orbit coupling a gap in r²SCAN is usually too narrow, so it needn't be nearer the real one than the gap without.", "r²SCAN can choose the wrong magnetic order, or give one to a crystal that really has none."], "caution": "Some of these results are doubtful; see the notes after them.", "values": {"formation_energy_eV_per_atom": -3.504, "energy_above_hull_meV_per_atom": 45, "cohesive_energy_eV_per_atom": 6.8, "band_gap_eV": 1.02, "gap_is_direct": true, "least_direct_gap_eV": 1.02, "density_g_per_cm3": 7.22, "volume_Å3_per_atom": 13.26, "magnetic_order": "antiferromagnetic", "kind_of_order_is_decided_in_this_method": true, "net_moment_μB_per_formula_unit": 0.0, "formation_energy_with_spin_orbit_eV_per_atom": -3.533, "band_gap_with_spin_orbit_eV": 0.89, "dimensions_of_bonding": 3, "is_polar": false, "nearest_neighbours_Å": {"Np–O": 2.05, "Sc–O": 2.07}, "neighbours": {"Sc": "6 O (2 at 2.07 and 4 at 2.17 Å) [ScO₆ octahedron, angles 75 to 105°]", "Np": "6 O (2 at 2.05 and 4 at 2.19 Å) [NpO₆ octahedron, angles 76 to 104°]", "O1": "1 Np at 2.05 Å and 2 Sc at 2.17 Å", "O2": "1 Sc at 2.07 Å and 2 Np at 2.19 Å"}, "shortest_distances_of_other_pairs_Å": {"Sc–Sc": 3.45, "Np–Np": 3.45, "Sc–Np": 3.78}, "lowest_mixture_of_other_formulas": [{"formula": "Sc2NpO6", "space_group": "P4_2/mnm", "share_of_atoms": 0.75, "formation_energy_eV_per_atom": -3.502, "structure_is_from": "Alexandria"}, {"formula": "NpO2", "space_group": "Fm-3m", "share_of_atoms": 0.25, "formation_energy_eV_per_atom": -3.689, "structure_is_from": "the Materials Project"}], "energy_above_that_mixture_meV_per_atom": 45}, "structure": {"cell": {"a": 6.733, "b": 6.845, "c": 3.452}, "sites": [["Sc", "2a", 0, 0, 0], ["Np", "2c", 0.5, 0, 0.5], ["O", "4h", 0.1952, 0, 0.5], ["O", "4i", 0, 0.3031, 0]], "relaxed_in": "r²SCAN", "before_relaxation": {"source": "a calculated one from the Alexandria database", "space_group": "Cmmm", "cell": {"a": 6.821, "b": 6.933, "c": 3.431}, "sites": [["Sc", "2a", 0, 0, 0], ["Np", "2c", 0.5, 0, 0.5], ["O", "4h", 0.1952, 0, 0.5], ["O", "4i", 0, 0.305, 0]]}}, "notes_on_the_results": {"notes": ["Through its 6 O, Sc shares edges with 2 Sc, and corners with 8 Np. Through its 6 O, Np shares edges with 2 Np, and corners with 8 Sc.", "Another structure of this formula, one built by analogy with a form of ScPaO₄, in space group P4/mmm, lies 10 meV per atom above the crystal.", "In its magnetic order, a distortion strains the crystal by up to 1.0% and shifts atoms by up to 0.05 Å, which is averaged out in the structure that is given."]}, "run_times": {"relaxation_and_ground_state": ["The learned potential PET-OMat, first guess at the structure, which DFT may not use (6 atoms): 10 s on 4 vCPUs (Intel Xeon).", "r²SCAN single point, 13 runs: from 9 s (6 atoms, 216 k-points, light settings) to 93 s (6 atoms, 1,000 k-points, spin-polarised) on 4 vCPUs (Intel Xeon), summing to 7.4 min.", "r²SCAN single point, 13 runs (spin-polarised): from 7 s (12 atoms, 108 k-points, light settings) to 44 s (24 atoms, 96 k-points, light settings) on 16 vCPUs (Intel Xeon), summing to 5.3 min.", "r²SCAN relaxation (6 atoms, 216 k-points, spin-polarised, 7 steps): 2.0 min on 4 vCPUs (Intel Xeon).", "r²SCAN relaxation, 2 runs (spin-polarised): 37 s (6 atoms, 448 k-points, 5 steps) and 80 s (12 atoms, 120 k-points, 8 steps) on 16 vCPUs (Intel Xeon).", "r²SCAN single point with band energies, 2 runs (12 atoms, 224 k-points, spin-polarised): 38 s (bands at 45 k-points) and 46 s (bands at 132 k-points) on 16 vCPUs (Intel Xeon).", "r²SCAN single point with band energies (12 atoms, 32 k-points, bands at 15 k-points, spin-polarised): 36 s on 4 vCPUs (Intel Xeon).", "r²SCAN+SOC single point with band energies, 2 runs (12 atoms, 32 k-points): 79 s (bands at 15 k-points) and 5.2 min (with a search for the band edges over many further k-points) on 16 vCPUs (Intel Xeon).", "Together these used 4.7 vCPU-hours."]}}